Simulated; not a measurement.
{"formula": "FePt5Ga2", "space_group": "Cmmm", "property": "relaxed structure and formation energy", "method": {"name": "r²SCAN", "program": "our DFT code", "known_error": "On magnetic metals in our tests, it missed measured formation enthalpies by 0.08 eV per atom and volumes by 2% on average. Its competing phases and elements may have used any of our builds. Put on one zero, their energies agreed within 0.13 meV per atom in nine of ten, but about one magnetic run in fifty ended in another state."}, "notes": ["A learned potential took the relaxation's first steps, and DFT finished it. No distortion of lower symmetry was looked for, except any that an order of spins or orbitals brings, so the crystal may be unstable against one.", "The values with spin–orbit coupling rest on a further run, with no atom moved and the spins started along c. All the others leave it out. In our tests on six compounds, our DFT code and VASP differed by 0.01 eV per atom on average in the coupling's effect on the formation energy.", "The hull is built from a list of measured and predicted phases of these elements, in the same method. Most of those were relaxed by a learned potential and then loosely by DFT, which in a few left the potential's cell as it was.", "In our tests the cohesive energies of 22 transition metals missed by 0.4 eV per atom on average, and a compound carries its elements' errors in proportion.", "The states at the Fermi level are averaged over about 0.1 eV.", "A label such as Pt1 counts that element's sites, in the structure's order.", "The formation energy is relative to ferromagnetic bcc Fe, fcc Pt and α-Ga.", "Our list of phases has no other structure of this formula, so none was compared.", "r²SCAN puts the magnetic metals Cr, Fe and Co too low in energy beside many of their compounds, so one that has been made can seem unstable, most of all where that element is among its competing phases. In our tests, the formation energies of CoSb, Co₂P, Zr₂Co, HfCo₂, FeGe, FeSi and Cr₃Si lay about 0.1 to 0.2 eV per atom above measured ones, but those of Pt's alloys with Cr or Fe (CrPt₃, FePt, FePt₃ and Fe₃Pt) lay about as far below.", "r²SCAN can give a metal moments that are too large, or that the real one lacks, and can choose the wrong order."], "values": {"formation_energy_eV_per_atom": -0.501, "energy_above_hull_meV_per_atom": 17, "cohesive_energy_eV_per_atom": 5.34, "band_gap_eV": 0.0, "states_at_fermi_level_per_eV_per_atom": 0.27, "unenhanced_sommerfeld_coefficient_mJ_per_K2_per_mol_of_atoms": 0.63, "density_g_per_cm3": 16.55, "volume_Å3_per_atom": 14.69, "magnetic_order": "antiferromagnetic", "kind_of_order_is_decided_in_this_method": true, "net_moment_μB_per_formula_unit": 0.0, "formation_energy_with_spin_orbit_eV_per_atom": -0.471, "band_gap_with_spin_orbit_eV": 0.0, "states_at_fermi_level_with_spin_orbit_per_eV_per_atom": 0.3, "dimensions_of_bonding": 3, "is_polar": false, "nearest_neighbours_Å": {"Fe–Pt": 2.58, "Pt–Ga": 2.67}, "neighbours": {"Fe": "8 Pt (4 at 2.58 and 4 at 2.74 Å) and 4 Ga at 2.90 Å [cuboctahedron]", "Pt1": "4 Ga at 2.67 Å and 8 Pt (4 at 2.74 and 4 at 2.87 Å) [cuboctahedron]", "Pt2": "4 Ga at 2.73 Å, 2 Fe at 2.74 Å and 6 Pt (2 at 2.74 and 4 at 2.79 Å) [cuboctahedron]", "Pt3": "2 Fe at 2.58 Å, 4 Ga (2 at 2.73 and 2 at 2.78 Å) and 6 Pt (4 at 2.79 and 2 at 2.87 Å) [cuboctahedron]", "Ga": "10 Pt (2 at 2.67, 6 at 2.73 and 2 at 2.78 Å) and 2 Fe at 2.90 Å [cuboctahedron]"}, "shortest_distances_of_other_pairs_Å": {"Ga–Ga": 3.64, "Fe–Fe": 3.91}, "lowest_mixture_of_other_formulas": [{"formula": "Pt2Ga", "space_group": "Pnma", "share_of_atoms": 0.75, "formation_energy_eV_per_atom": -0.576, "structure_is_by_analogy": true}, {"formula": "FePt", "space_group": "P4/mmm", "share_of_atoms": 0.25, "formation_energy_eV_per_atom": -0.341, "structure_is_from": "the Materials Project"}], "energy_above_that_mixture_meV_per_atom": 17}, "structure": {"cell": {"a": 7.575, "b": 7.924, "c": 3.914}, "sites": [["Fe", "2a", 0, 0, 0], ["Pt", "2b", 0.5, 0, 0], ["Pt", "4e", 0.25, 0.25, 0], ["Pt", "4h", 0.2222, 0, 0.5], ["Ga", "4j", 0, 0.2704, 0.5]], "relaxed_in": "r²SCAN", "before_relaxation": {"source": "a calculated one, made by putting other elements into a structure from the Materials Project or the Crystallography Open Database and relaxing it with the learned potential PET-OMat", "space_group": "Cmmm", "cell": {"a": 7.666, "b": 7.935, "c": 3.95}, "sites": [["Fe", "2a", 0, 0, 0], ["Pt", "2b", 0.5, 0, 0], ["Pt", "4e", 0.25, 0.25, 0], ["Pt", "4h", 0.2217, 0, 0.5], ["Ga", "4j", 0, 0.2697, 0.5]]}}, "notes_on_the_results": {"notes": ["Its electrons could fill whole bands, but these overlap the next by at least 0.81 eV."]}, "run_times": {"relaxation_and_ground_state": ["Our DFT code, r²SCAN single point, 10 runs: from 8 s (8 atoms, 360 k-points, light settings) to 62 s (16 atoms, 192 k-points, spin-polarised, light settings) on 4 vCPUs, summing to 5.2 min.", "Our DFT code, r²SCAN single point, 3 runs (16 atoms, spin-polarised, light settings): from 13 s (192 k-points) to 15 s (180 k-points) on 16 vCPUs (AMD EPYC), summing to 41 s.", "Our DFT code, r²SCAN single point (16 atoms, 448 k-points, spin-polarised): 5 s on one H100 GPU.", "Our DFT code, r²SCAN relaxation, 2 runs (spin-polarised): 11 s (8 atoms, 300 k-points, 5 steps) and 36 s (16 atoms, 168 k-points, 4 steps) on 16 vCPUs (AMD EPYC).", "Our DFT code, r²SCAN relaxation (8 atoms, 800 k-points, spin-polarised, 4 steps): 4 s on one H100 GPU.", "Our DFT code, r²SCAN relaxation (8 atoms, 896 k-points, spin-polarised, 4 steps): 68 s on 4 vCPUs (Intel Xeon Platinum 8488C).", "Our DFT code, r²SCAN single point with band energies (16 atoms, 448 k-points, bands at 263 k-points, spin-polarised): 72 s on 16 vCPUs (AMD EPYC).", "Our DFT code, r²SCAN single point with density of states (16 atoms, 96 k-points, 768-point k-mesh for the density of states, spin-polarised): 32 s on 16 vCPUs (AMD EPYC).", "Our DFT code, r²SCAN+SOC single point with density of states (16 atoms, 96 k-points, 768-point k-mesh for the density of states): 35 s on one H100 GPU.", "Together these used 76 vCPU-minutes and 44 s of an H100."]}}